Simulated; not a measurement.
{"formula": "Rb2CeSnSe4", "space_group": "P2/m", "property": "effective masses", "method": {"name": "r²SCAN+rVV10 without spin–orbit coupling or phonons, as the bare bands' conductivity masses, averaged over each edge's carriers at 300 K", "program": "The DFT code and BoltzTraP2 26.3.1"}, "notes": ["A carrier's mass is the harmonic mean over directions.", "The distance to the next band is the least at one k-point, among the states within 0.1 eV of the edge.", "Spin–orbit coupling on its heavy atoms can change the masses markedly.", "Values are capped at 50 mₑ. A heavier mass is only rough, and the interpolation's noise can make it far too light.", "Coordinates of k are in the reciprocal axes of the conventional cell.", "The remaining notes are on the crystal's structure and ground state.", "r²SCAN leaves the 4f electron of trivalent Ce at the Fermi level, which can make an insulator a metal. A partly filled 4f shell has several states in r²SCAN, and a calculation can end in one that is up to 0.1 eV per atom above the lowest.", "The ground state's two gaps alone don't show whether spin–orbit coupling has inverted the bands.", "With spin–orbit coupling a gap in r²SCAN+rVV10 is usually too narrow, unless the bands are inverted, so it needn't be nearer the real one than the gap without."], "caution": "Some of these results are doubtful; see the notes after them.", "values": {"electron_mass_mₑ": 17, "electron_masses_by_direction_mₑ": {"along b": 5.7, "at 14° from [101]": "over 50", "at 9° from [10−1]": "over 50"}, "electron_density_of_states_mass_mₑ": 23, "effective_density_of_conduction_states_at_300_K_per_cm3": 2.7e+21, "conduction_bottom_at": "zone-boundary point k = (0, 0.5, 0.5)", "distance_to_the_next_conduction_band_eV": 0.0, "hole_mass_mₑ": 1.2, "hole_masses_by_direction_mₑ": {"at 4° from a": 0.53, "along b": 2.5, "at 4° from the normal to the ab plane": 7.2}, "hole_density_of_states_mass_mₑ": 2.2, "effective_density_of_valence_states_at_300_K_per_cm3": 8.4e+19, "valence_top_at": "zone-boundary point k = (0.5, 0, 0)", "distance_to_the_next_valence_band_eV": 1.06}, "structure": {"cell": {"a": 7.545, "b": 4.313, "c": 8.142, "beta": 107.25}, "sites": [["Rb", "1a", 0, 0, 0], ["Rb", "1e", 0.5, 0.5, 0], ["Ce", "1f", 0, 0.5, 0.5], ["Sn", "1g", 0.5, 0, 0.5], ["Se", "2m", 0.2245, 0, 0.6969], ["Se", "2n", 0.253, 0.5, 0.3023]], "relaxed_in": "r²SCAN+rVV10", "starting_structure": "a calculated one from the Alexandria database"}, "ground_state": {"method": "r²SCAN+rVV10", "program": "dft", "energy_above_hull_meV_per_atom": 54, "magnetic_order": "none"}, "notes_on_the_results": {"notes": ["Electrons, whose edge lies at the zone-boundary point k = (0, 0.5, 0.5): 5.70 mₑ along b, 460 at 14° from [101] and 1600 at 9° from [10−1], with a harmonic mean of 16.8. Their density-of-states mass, with all bands and valleys, is 22.8 mₑ. At the edge's own wavevector, the next band lies 0.02 eV higher. Among the states within 0.1 eV of the edge, that vertical distance falls to zero.", "HSE06 puts the valence top at zone-boundary point k = (0, 0.5, 0.5), so the holes' masses may differ from these.", "The gap of these bands, 0.25 eV, is well under HSE06's with spin–orbit coupling, 0.74, so their edges may be other states than the real ones, or have other shapes.", "The conduction band may be cerium's 4f, which r²SCAN misplaces.", "The remaining notes are on the crystal's structure and ground state.", "In r²SCAN+rVV10, a gap as narrow as this crystal's is often half the real one, or less.", "Its Ce comes out tetravalent, with no moment, which is doubtful in a compound without N, O, F or Cl: in our tests Ce was trivalent in all 30 such compounds that had a gap and a measured structure, though most of their formulas ask for that. So the real crystal, if it exists, may have moments on Ce, and then a narrower gap or none, whatever the method's usual error."], "on_the_method": {"known_error": "We have no test on bands as narrow as its electrons', whose masses depend strongly on the functional, and whose real carriers often hop as small polarons."}}, "run_times": {"this_property": ["r²SCAN+rVV10 single point with band energies, 5 runs (8 atoms, 100 k-points): from 9 s (bands at 265 k-points) to 27 s (bands at 286 k-points) on 16 vCPUs (Intel Xeon), summing to 91 s.", "BoltzTraP2, band interpolation and Boltzmann transport (8 atoms, 8 bands, 575 irreducible k-points): 6 s on 4 vCPUs (AMD EPYC).", "Together these used 25 vCPU-minutes."]}}